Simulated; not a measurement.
{"formula": "Ba2Pd6BAs", "space_group": "R-3m", "property": "Bader charges", "method": {"name": "r²SCAN, with Bader's analysis of the density", "program": "our DFT code", "known_error": "In our tests on over 100 crystals, our DFT code's and VASP's mean charges of an element differed by 0.01 e in the median, and by about 0.3 e at most, in perchlorates, where our DFT code's match a calculation with all the electrons."}, "notes": ["A Bader charge is not an oxidation state: in a salt it's usually smaller, and in an alloy it also counts how the atoms share the space.", "Our own script averages the atoms' charges, and gives any maximum of the density on a bond between two like atoms of a non-metal or metalloid to those atoms.", "Electrons between the atoms, as in an electride, count as an atom's unless the density has a maximum there."], "values": {"mean_charges_e": {"Ba": 1.29, "Pd": -0.36, "B": 0.13, "As": -0.55}, "mean_basin_volumes_Å3": {"Ba": 24.2, "Pd": 19.8, "B": 7.0, "As": 21.2}}, "structure": {"cell": {"a": 6.04, "c": 18.562}, "sites": [["Ba", "6c", 0, 0, 0.2205], ["Pd", "18h", 0.1572, 0.8428, 0.6096], ["B", "3a", 0, 0, 0], ["As", "3b", 0, 0, 0.5]], "relaxed_in": "r²SCAN", "starting_structure": "a calculated one from the Alexandria database"}, "ground_state": {"method": "r²SCAN", "program": "our DFT code", "energy_above_hull_meV_per_atom": 50, "magnetic_order": "none"}, "run_times": {"this_property": ["Our DFT code, r²SCAN single point with Bader charges (10 atoms, 448 k-points): 50 s on 4 vCPUs (AMD EPYC)."]}}